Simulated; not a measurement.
{"formula": "La6Zn5Bi", "space_group": "Cmmm", "property": "magnetic ground state among collinear orders", "method": {"name": "r²SCAN", "program": "dft", "known_error": "On metals with no moment on V to Ni or in an f shell in our tests, it told rightly whether a magnet has a net moment or is an antiferromagnet in 4 of 7, gave moments to 7 of 18 that have no magnetic order, and made weak magnets' moments several times too large. Its competing phases and elements may have used any of our builds. Put on one zero, their energies agreed within 0.13 meV per atom in nine of ten, but about one magnetic run in fifty ended in another state."}, "notes": ["The values leave out spin–orbit coupling."], "structure": {"cell": {"a": 5.371, "b": 16.333, "c": 7.594}, "sites": [["La", "4k", 0, 0, 0.2398], ["La", "8n", 0, 0.3291, 0.2346], ["Zn", "2b", 0.5, 0, 0], ["Zn", "4i", 0, 0.1627, 0], ["Zn", "4j", 0, 0.1817, 0.5], ["Bi", "2c", 0.5, 0, 0.5]], "relaxed_in": "r²SCAN", "starting_structure": "a calculated one from the Alexandria database"}, "values": {"magnetic_order": "none", "kind_of_order_is_decided_in_this_method": true, "net_moment_μB_per_formula_unit": 0.0}, "ground_state": {"method": "r²SCAN", "program": "dft", "energy_above_hull_meV_per_atom": 54}, "notes_on_the_results": {"notes": ["No lower state came from starting with parallel or opposed spins."]}}